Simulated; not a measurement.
{"formula": "C8H24AlGe2P", "space_group": "P-1", "property": "effective masses", "method": {"name": "r²SCAN+rVV10 without spin–orbit coupling or phonons, as the bare bands' conductivity masses, averaged over each edge's carriers at 300 K", "program": "The DFT code and BoltzTraP2 26.3.1"}, "notes": ["A carrier's mass is the harmonic mean over directions.", "The distance to the next band is the least at one k-point, among the states within 0.1 eV of the edge.", "A density-of-states mass gives the effective density of states at 300 K, and can lie under the conductivity mass where a band isn't parabolic.", "Values are capped at 50 mₑ. A heavier mass is only rough, and the interpolation's noise can make it far too light.", "Coordinates of k are in the reciprocal axes of the conventional cell.", "The remaining notes are on the crystal's structure and ground state.", "In a crystal of molecules, the gap in r²SCAN+rVV10 was typically 35 to 45% narrower than by G₀W₀ in our tests."], "structure": {"cell": {"a": 9.038, "b": 9.502, "c": 9.503, "alpha": 78.67, "beta": 78.74, "gamma": 64.3}, "sites": [["Al", "2i", 0.0279, 0.1379, 0.0754], ["Ge", "2i", 0.1851, 0.1421, 0.6617], ["Ge", "2i", 0.2716, 0.6907, 0.2328], ["C", "2i", 0.117, 0.18, 0.4701], ["C", "2i", 0.1545, 0.686, 0.8341], ["C", "2i", 0.2234, 0.3213, 0.6892], ["C", "2i", 0.2536, 0.125, 0.0678], ["C", "2i", 0.2573, 0.4872, 0.28], ["C", "2i", 0.3236, 0.7429, 0.4009], ["C", "2i", 0.3861, 0.9488, 0.6815], ["C", "2i", 0.4463, 0.6844, 0.0747], ["P", "2i", 0.0227, 0.8809, 0.1624], ["H", "2i", -0.0098, 0.7076, 0.542], ["H", "2i", 0.1074, 0.4261, 0.6965], ["H", "2i", 0.0852, 0.0871, 0.4522], ["H", "2i", 0.1265, 0.6763, 0.7304], ["H", "2i", 0.1692, 0.575, 0.9033], ["H", "2i", 0.1673, 0.487, 0.3749], ["H", "2i", 0.217, 0.1865, 0.3871], ["H", "2i", 0.2789, 0.2966, 0.7882], ["H", "2i", 0.2492, 0.2438, 0.0564], ["H", "2i", 0.2207, 0.7704, 0.4875], ["H", "2i", 0.2214, 0.4593, 0.1895], ["H", "2i", 0.3071, 0.0623, 0.1679], ["H", "2i", 0.2743, 0.6931, 0.8142], ["H", "2i", 0.307, 0.3448, 0.5977], ["H", "2i", 0.3564, 0.8435, 0.3688], ["H", "2i", 0.342, 0.067, -0.0212], ["H", "2i", 0.3795, 0.8574, 0.6325], ["H", "2i", 0.3781, 0.3952, 0.3034], ["H", "2i", 0.404, 0.9066, 0.7948], ["H", "2i", 0.4242, 0.655, 0.9779], ["H", "2i", 0.4366, 0.4055, 0.892], ["H", "2i", 0.43, 0.642, 0.4419], ["H", "2i", 0.455, 0.7977, 0.0505], ["H", "2i", 0.4923, -0.0276, 0.6264]], "relaxed_in": "r²SCAN+rVV10", "starting_structure": "a calculated one from the Materials Project"}, "values": {"electron_mass_mₑ": 5.8, "electron_masses_by_direction_mₑ": {"at 13° from b": 3.7, "at 17° from [10−1]": 7.2, "at 15° from [101]": 9.2}, "electron_density_of_states_mass_mₑ": 4.4, "effective_density_of_conduction_states_at_300_K_per_cm3": 2.3e+20, "conduction_bottom_at": "zone-boundary point k = (0, 0.5, 0.5)", "distance_to_the_next_conduction_band_eV": 0.35, "hole_mass_mₑ": 7.2, "hole_masses_by_direction_mₑ": {"at 9° from b": 3.1, "at 13° from the normal to the ab plane": 12, "at 2° from the normal to the bc plane": "over 50"}, "hole_density_of_states_mass_mₑ": 6.4, "effective_density_of_valence_states_at_300_K_per_cm3": 4e+20, "valence_top_at": "Γ", "distance_to_the_next_valence_band_eV": 0.36}, "ground_state": {"method": "r²SCAN+rVV10", "program": "dft", "energy_above_hull_meV_per_atom": 81, "magnetic_order": "none"}, "notes_on_the_results": {"notes": ["Holes, whose edge lies at Γ: 3.08 mₑ at 9° from b, 12.2 at 13° from the normal to the ab plane and 89 at 2° from the normal to the bc plane, with a harmonic mean of 7.17. Their density-of-states mass, with all bands and valleys, is 6.38 mₑ. At the edge's own wavevector, the next band lies 0.48 eV lower. Among the states within 0.1 eV of the edge, that vertical distance falls to about 0.36 eV."], "on_the_method": {"known_error": "We have no test on crystals of molecules or on bands as narrow as its electrons' and holes', whose masses depend strongly on the functional, and whose real carriers often hop as small polarons."}}, "run_times": {"this_property": ["r²SCAN+rVV10 single point with band energies, 4 runs (72 atoms, 18 k-points): from 41 s (bands at 46 k-points) to 2.2 min (bands at 303 k-points) on 16 vCPUs (Intel Xeon), summing to 6.6 min.", "BoltzTraP2, band interpolation and Boltzmann transport (72 atoms, 5 bands, 309 irreducible k-points): 2 s on 4 vCPUs (Intel Xeon).", "Together these used 1.8 vCPU-hours."]}}